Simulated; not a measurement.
{"formula": "Ag2HgGeO4", "space_group": "Fmm2", "property": "point defect", "of": {"defect": "Ge vacancy"}, "method": {"name": "r²SCAN supercell at one k-point, searched from several starting structures in PBEsol, corrected for its size, and set against HSE06's band edges", "program": "VASP 6.6.1, with our DFT code for the band edges and the permittivity, and pydefect 0.10.1 for the correction", "known_error": "This sort of defect wasn't checked systematically, but donors' levels deeper than 0.1 eV were 0.4 eV from measured ones on average, and anion vacancies' 0.6 eV; formation energies were 0.5 eV off for Schottky and Frenkel pairs, nearly all in halides, and a like calculation of neutral oxygen vacancies was 0.8 eV off; those tests had no host whose gap r²SCAN closes."}, "notes": ["The remaining notes are on the crystal's structure and ground state.", "r²SCAN puts Cu's and Ag's filled d levels too high, so such a compound's gap is typically 0.8 to 1.5 eV too narrow, and can close."], "caution": "Some of these results are doubtful; see the notes after them.", "structure": {"cell": {"a": 6.661, "b": 6.844, "c": 10.677}, "sites": [["Ag", "8b", 0.25, 0.25, 0], ["Hg", "4a", 0, 0, 0.2181], ["Ge", "4a", 0, 0, 0.7631], ["O", "8c", 0, 0.201, 0.658], ["O", "8d", 0.2179, 0, 0.8548]], "relaxed_in": "r²SCAN", "starting_structure": "a calculated one from the Alexandria database"}, "values": {"stable_charges": null, "transition_levels": null, "formation_energy_with_fermi_level_at_valence_band_top_eV": null, "formation_energy_with_fermi_level_in_mid_gap_eV": null}, "ground_state": {"method": "r²SCAN", "program": "our DFT code", "energy_above_hull_meV_per_atom": 72, "magnetic_order": "none"}, "notes_on_the_results": {"notes": ["The perfect crystal gains by a distortion that a defect or a carrier set off in another calculation, so it is probably unstable at 0 K, and these numbers are for the undistorted form.", "Charges from +2 to −4 were calculated, in a supercell of 64 atoms whose images lie 9.6 Å apart. There, at one mean-value k-point, away from Γ, VASP relaxed 16 defect structures with PBEsol, and then, with r²SCAN, the best at each charge that the defect held. A relaxation stops, often at its first step in the second functional, once it is predicted to gain under 4 meV more in the first or 8 meV in the second, and that gain is counted. One that runs out of steps may have up to 50 meV left. The size correction (after Kumagai and Oba) uses a static permittivity taken as 12.9 to 19.6 by axis. In our DFT code's perturbation theory with r²SCAN a polar vibration is imaginary, at 23i cm⁻¹, perhaps only for want of k-points, and that vibration is taken as real and very soft. That functional gives this crystal next to no gap, so the permittivity is a rough one, from a coarse k-mesh that avoids the points of high symmetry, and with the response to a field in HSE06.", "In r²SCAN the bands overlap by 0.10 eV, so HSE06's gap may be a false one, and this study hasn't been tested on such a crystal. The numbers below may rest on a band's state, or lack a localised one. So they are printed only as calculated, and, whatever is said below, none counts as a value.", "The band edges are HSE06's, by our DFT code, 0.9 eV apart. Aligned by the mean electrostatic potential, HSE06's valence-band top lies 0.80 eV below r²SCAN's, and its conduction-band bottom 0.17 eV above r²SCAN's, whose bands overlap by 0.10 eV with the supercell's settings. Since its bands meet or nearly do, r²SCAN's edges needn't be the same states as HSE06's, so whatever rests on them is rough. Spin–orbit coupling is left out, and may narrow that gap by up to a few tenths of an eV. Unless it is said below, a deep level stays put while those edges move, so its depth changes by that edge's shift.", "The defect's levels aren't settled, since at a charge of −2 and −4 the whole cell rearranged.", "These further numbers aren't settled. States at a charge of −2 and −4 aren't counted, since the whole cell rearranged. If they are counted, then by r²SCAN's own states, at −2 and −4, the charge is −2 throughout the gap, and the uncounted state at a charge of −4 misses being stable by 0.98 eV. A carrier in a wide orbital is counted from its band edge there, and moves with it from r²SCAN to HSE06. The energy of so spread an electron depends on the cell. At its one k-point, the perfect crystal's lowest empty level lies 0.81 eV above the conduction-band bottom. The formation energy in mid-gap is then 4.82 eV, under the conditions of growth that favour the defect most."]}, "run_times": {"this_property": ["Our DFT code, r²SCAN single point (8 atoms, 75 k-points): 6 s on 4 vCPUs (Intel Xeon 6975P-C).", "Our DFT code, HSE06 single point with band energies, 2 runs (8 atoms, 128 k-points, bands at 4 k-points): 39 to 58 s each on 16 vCPUs (AMD EPYC).", "Our DFT code, HSE06 single point (8 atoms, 128 k-points): 30 s on 16 vCPUs (Intel Xeon 6975P-C).", "Our DFT code, r²SCAN single point with band energies (8 atoms, 147 k-points, bands at 4 k-points): 8 s on 4 vCPUs (Intel Xeon 6975P-C).", "Our DFT code, r²SCAN DFPT permittivity and Born charges with their ground state, stopped by an error (8 atoms, 75 k-points): 77 s on 16 vCPUs (AMD EPYC).", "Our DFT code, HSE06 DFPT permittivity and Born charges with their ground state (8 atoms, 75 k-points): 8.7 min on 16 vCPUs (AMD EPYC).", "Our DFT code, r²SCAN DFPT Γ-point phonons with their ground state (8 atoms, 75 k-points): 16 min on 4 vCPUs (AMD EPYC 9R45).", "pydefect, finite-size charge corrections, 18 runs: 2 to 3 s each on 4 vCPUs, summing to 42 s.", "Its runs, timed or not, include those on the perfect crystal, and any on an element, but not those behind its hull of competing phases."]}}